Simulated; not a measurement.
{"formula": "Sr4Ti4O11", "space_group": "Amm2", "property": "surface energy and work function", "of": {"face": "(0 1 1)", "terminations": ["half a plane of O, with half a plane of O at 0.19 Å and Sr2Ti2O2 at 1.53 Å beneath it as cut", "half a plane of O, with half a plane of O at 0.12 Å and Sr2Ti2O2 at 1.34 Å beneath it as cut"]}, "method": {"name": "r²SCAN on a slab", "program": "dft", "known_error": "In our r²SCAN tests on four faces of Fe and Ni, work functions were 0.25 to 1.0 eV too low, and Fe's mean surface energy matched measurement; other magnets' are untested."}, "notes": ["The slab was started in the crystal's magnetic order, and no other was tried at the face.", "The surface stress is rough: in our test on one face of a metal, it went from 0.8 to 1.9 N/m with the mesh and the thickness.", "The cut isn't flat, but goes round some atoms.", "The cut breaks 23.0 Sr–O (2.70 to 2.98 Å) and 6.9 Ti–O (1.92 to 2.02 Å) bonds per nm², for the two new faces together.", "The slab's two sides differ, so its energy and stress are their means, and any pair of numbers is in the order of the terminations.", "The slab's atoms weren't shaken in DFT, so any distortion that orders the orbitals at the face may have been missed. In our tests with a U on six faces whose ions have a choice of orbitals, shaking lowered two surface energies, by 12 and 23%.", "The slab is bare and stoichiometric. A learned potential (PET-OMat) chose its cut and starting positions, from which r²SCAN relaxed it, with its middle held. A reconstruction may have been missed, and no other thickness was tried.", "The remaining notes are on the crystal's structure and ground state.", "Without a U, r²SCAN can turn an insulating oxide or halide with moments into a metal.", "r²SCAN can give a metal moments that are too large, or that the real one lacks, and can choose the wrong order."], "caution": "Some of these results are doubtful; see the notes after them.", "structure": {"cell": {"a": 7.844, "b": 7.836, "c": 7.837}, "sites": [["Sr", "4c", 0.2375, 0, 0], ["Sr", "4c", 0.2406, 0, 0.4981], ["Ti", "4d", 0, 0.2473, 0.7483], ["Ti", "4e", 0.5, 0.2374, 0.2489], ["O", "2a", 0, 0, 0.2529], ["O", "2a", 0, 0, 0.7414], ["O", "2b", 0.5, 0, 0.2134], ["O", "4d", 0, 0.2438, 0.9977], ["O", "4e", 0.5, 0.2259, 0.4942], ["O", "8f", 0.2539, 0.2398, 0.7476]], "relaxed_in": "r²SCAN", "starting_structure": "a calculated one from the Open Quantum Materials Database", "slab": {"atoms": 76, "thickness_A": 11.1, "surface_cell": {"a": 5.54, "b": 15.69, "gamma": 90.0}}}, "values": {"mean_surface_energy_J_per_m2": 1.21, "work_function_eV": [3.28, 3.32], "mean_tensile_surface_stress_averaged_over_directions_N_per_m": 0.5, "outer_atoms_move_out_from_slab_middle_A": [{"O": -0.45}, {"O": -0.28}]}, "ground_state": {"method": "r²SCAN", "program": "dft", "energy_above_hull_meV_per_atom": 36, "magnetic_order": "ferromagnetic", "kind_of_order_is_decided_in_this_method": false}, "notes_on_the_results": {"notes": ["In r²SCAN+U (U = 1.4 eV on Ti) the crystal is a metal. Here it's relaxed and cut without the U, which our slabs keep only for closed shells, or for magnets with a clear gap. The slab's d or f electrons may still have settled in other orbitals than the crystal's, which isn't checked directly.", "Another cut of this face gives 1.16 J/m², as the mean of its two sides.", "Another cut of this face gives 1.21 J/m², as the mean of its two sides.", "The remaining notes are on the crystal's structure and ground state.", "The crystal's relaxation began in space group P1 with 19 atoms in the primitive cell, and ended within 0.03 Å of the higher symmetry of space group Amm2.", "The magnetic order is undecided, since the lowest states are too close to rank with confidence."]}, "run_times": {"this_property": ["The learned potential PET-OMat, first guess at the structure, which DFT may not use (19 atoms): 15 s on 4 vCPUs (AMD EPYC).", "The learned potential PET-OMat, screening and relaxations of candidate slabs, 3 runs (at most 96 atoms): from 2.6 min (1 face) to 8.5 min (12 faces) on 16 vCPUs (AMD EPYC), summing to 14 min.", "r²SCAN relaxation in a fixed cell, 6 runs (spin-polarised, cell with vacuum): from 2.1 min (38 atoms, 35 k-points, 6 steps) to 7.5 min (76 atoms, 21 k-points, 6 steps) on 16 vCPUs (AMD EPYC), summing to 28 min.", "r²SCAN single point, 10 runs (spin-polarised): from 82 s (19 atoms, 900 k-points) to 8.8 min (76 atoms, 40 k-points, cell with vacuum) on 16 vCPUs (AMD EPYC), summing to 45 min.", "Together these used 23 vCPU-hours.", "These runs were for 6 cuts of its faces together."]}}